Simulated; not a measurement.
{"formula": "Sr2Mg16In", "space_group": "R3m", "property": "plasma frequency and Fermi velocity", "method": {"name": "r²SCAN", "program": "The DFT code and BoltzTraP2 26.3.1", "known_error": "In our tests on 28 metals, its plasma frequencies missed the measured ones by 13% in the median and were mostly too high, most of all in the magnets Fe and FeSn, at 1.7 and 2.6 times the measured."}, "notes": ["BoltzTraP2 interpolated the bands from 2891 irreducible k-points. The sums over the Fermi surface are at 300 K, without spin–orbit coupling. The plasma frequency is Drude's, unscreened. All electrons are taken to have one mean free path λ, which isn't calculated. Correlations that make electrons heavier are left out."], "values": {"plasma_frequency_eV": 3.38, "rms_fermi_velocity_1e5_m_per_s": 5.3, "resistivity_times_mean_free_path_1e-16_ohm_m2": 24.4, "lowest_plasma_frequency_eV": 3.3, "highest_plasma_frequency_eV": 3.54, "resistivity_times_mean_free_path_along_best_axis_1e-16_ohm_m2": 21.7, "resistivity_times_mean_free_path_along_worst_axis_1e-16_ohm_m2": 26.0}, "structure": {"cell": {"a": 10.454, "c": 15.398}, "sites": [["Sr", "3a", 0, 0, 0], ["Sr", "3a", 0, 0, 0.3307], ["Mg", "3a", 0, 0, 0.574], ["Mg", "9b", 0.1659, 0.8341, 0.1528], ["Mg", "9b", 0.1666, 0.8334, 0.4989], ["Mg", "9b", 0.168, 0.832, 0.8441], ["Mg", "18c", 0, 0.2969, 0.6653], ["In", "3a", 0, 0, 0.7683]], "relaxed_in": "r²SCAN", "starting_structure": "a calculated one from the Alexandria database"}, "ground_state": {"method": "r²SCAN", "program": "dft", "energy_above_hull_meV_per_atom": 12, "magnetic_order": "none"}, "notes_on_the_results": {"notes": ["The plasma frequency is 3.30 eV in the ab plane and 3.54 along c, with a root mean square of 3.38. On their own k-mesh, these sums have 0.40 states per eV and atom at the Fermi level.", "The resistivity times λ is 26.0 × 10⁻¹⁶ Ω m² in the ab plane and 21.7 along c, with a harmonic mean of 24.4."]}, "run_times": {"this_property": ["r²SCAN single point with band energies, 12 runs (19 atoms, 108 k-points): from 14 s (bands at 26 k-points) to 2.7 min (bands at 1,446 k-points) on 16 vCPUs (AMD EPYC), summing to 16 min.", "BoltzTraP2, band interpolation and Boltzmann transport, 6 runs (19 atoms, 7 bands): from 3 s (26 irreducible k-points) to 88 s (2,891 irreducible k-points) on 4 vCPUs (AMD EPYC), summing to 2.0 min.", "Together these used 4.5 vCPU-hours."]}}